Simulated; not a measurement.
{"formula": "GaAlAs2", "space_group": "R3m", "property": "self-trapping of a carrier as a small polaron", "of": {"carrier": "electron"}, "method": {"name": "r²SCAN supercell at one k-point, searched from several distortions in PBEsol, with the carrier's self-interaction avoided by taking its energy from an orbital of the distorted, neutral cell and its forces from a run with a twentieth of it", "program": "VASP 6.6.1, with our DFT code for the permittivities", "known_error": "In 34 cases in oxides and halides, of which only three were free holes, it agreed with measurement on whether a carrier traps itself."}, "notes": ["A starting distortion around a single atom was calculated for Ga, and for no other element.", "The remaining notes are on the crystal's structure and ground state.", "The gap in r²SCAN is typically 20 to 30% too narrow, by our tests."], "values": {"trapping_energy_eV": 0.0}, "structure": {"cell": {"a": 4.012, "c": 19.652}, "sites": [["Ga", "3a", 0, 0, 0], ["Al", "3a", 0, 0, 0.4995], ["As", "3a", 0, 0, 0.125], ["As", "3a", 0, 0, 0.6247]], "relaxed_in": "r²SCAN", "starting_structure": "a calculated one from the Materials Project"}, "ground_state": {"method": "r²SCAN", "program": "our DFT code", "energy_above_hull_meV_per_atom": 3, "magnetic_order": "none"}, "notes_on_the_results": {"notes": ["The supercell has 48 atoms, and its images lie 10.6 Å apart. In that cell, at one mean-value k-point, away from Γ, VASP relaxed two starting distortions with PBEsol, in which none bound the electron, and then the likeliest of them with r²SCAN. In r²SCAN, at that k-point, the undistorted cell's lowest empty orbital is 48% on Ga, 40% on As and 12% on Al, counting only what lies within spheres about the atoms, which would miss much of it if it is s-like.", "No self-trapped electron was found. From the likeliest starting structure it spread too far to count as localised in both functionals, even when the forces that it exerts on the atoms were artificially increased. So the trapping energy is given as 0. A large polaron, wider than the cell, isn't ruled out."]}, "run_times": {"this_property": ["Our DFT code, r²SCAN single point (4 atoms, 108 k-points): 4 s on 4 vCPUs (AMD EPYC).", "Our DFT code, r²SCAN DFPT Γ-point phonons, permittivity and Born charges with their ground state (4 atoms, 256 k-points, 864-point k-mesh for the density and further k-points of its own for the field's response): 47 s on 4 vCPUs (AMD EPYC 9R45)."]}}